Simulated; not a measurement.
{"formula": "YAsTe", "space_group": "Pnma", "property": "Seebeck coefficient against doping and temperature", "of": {"carriers": "holes"}, "method": {"name": "Boltzmann equation at a constant relaxation time, on HSE06's bands with spin–orbit coupling, as our own script fitted them to its levels and r²SCAN's", "program": "The DFT code and BoltzTraP2 26.3.1", "known_error": "In our tests on five undoped semimetals at 300 K, it had the wrong sign in two, and missed the measured coefficients by 8 to 79 μV/K, while it gave another, Fe₂VAl, a false gap of about 1 eV. In later tests with the DFT code on ScAs and WSi₂, whose bands overlap by over 1 eV, it had the right signs, and missed their small coefficients by up to 7 μV/K. Our only test on a doped crystal whose bands overlap by over 0.1 eV in r²SCAN was Cu₃SbSe₄, which is really a semiconductor, and there it missed measured coefficients by up to 370 μV/K. Our checks add no k-points between the lines that a note describes, so a value can occasionally be off by several times what they show, above all where many bands cross near an edge, as in a supercell."}, "notes": ["Each mass is that of one parabolic band with as many holes and the same conductivity or Seebeck coefficient. Those are of the holes alone, and count the undoped crystal's own among them.", "The values without an axis are for grains of all orientations side by side.", "While one sign of carrier conducts, the coefficient depends on how the relaxation time changes with energy, and not on its length. The second set of values has scattering in proportion to the density of states, which in doped crystals missed measurements by more, nearly always falling short, and sometimes had the wrong sign. Among undoped semimetals it had the measured sign in CoSi, NbP, NbAs, TaAs and ScAs, but on r²SCAN's bands not in Fe₂VAl.", "Doping only moves the Fermi level in the static crystal's bands, which is crude at 10²¹ per cm³. Phonon drag and polarons are left out, and whether the crystal can be so doped or so heated isn't calculated."], "caution": "Some of these results are doubtful; see the notes after them.", "structure": {"cell": {"a": 18.234, "b": 4.044, "c": 4.107}, "sites": [["Y", "4c", 0.1292, 0.25, 0.226], ["As", "4c", 0.0033, 0.25, 0.6982], ["Te", "4c", 0.3123, 0.25, 0.2281]], "relaxed_in": "r²SCAN+rVV10", "starting_structure": "a calculated one from the Alexandria database"}, "values": {"net_doping_per_cm3": [1e+18, 1e+19, 1e+20, 1e+21], "seebeck_coefficient_microvolt_per_K": {"300 K": [-6, -5, -4, 9], "600 K": [-24, -24, -19, 13], "900 K": [-42, -42, -37, 8]}, "seebeck_coefficient_with_scattering_by_density_of_states_microvolt_per_K": {"300 K": [-96, -96, -94, -2], "600 K": [-92, -93, -98, -60], "900 K": [-90, -91, -95, -91]}, "seebeck_coefficient_by_axis_microvolt_per_K": {"a": {"300 K": [42, 42, 43, 26], "600 K": [61, 62, 62, 46], "900 K": [77, 77, 77, 60]}, "b": {"300 K": [-20, -20, -18, -6], "600 K": [-49, -48, -45, -14], "900 K": [-72, -71, -69, -29]}, "c": {"300 K": [1, 1, 1, 17], "600 K": [-9, -8, -4, 31], "900 K": [-19, -18, -12, 37]}}, "conductivity_over_relaxation_time_1e18_per_ohm_m_s": {"300 K": [49, 49, 49, 50], "600 K": [54, 54, 53, 53], "900 K": [63, 63, 61, 57]}, "conductivity_over_relaxation_time_by_axis_1e18_per_ohm_m_s": {"a": {"300 K": [20, 20, 22, 35], "600 K": [20, 20, 21, 34], "900 K": [20, 20, 21, 33]}, "b": {"300 K": [85, 85, 82, 70], "600 K": [99, 98, 94, 75], "900 K": [120, 120, 110, 86]}, "c": {"300 K": [41, 42, 42, 44], "600 K": [44, 44, 44, 49], "900 K": [50, 50, 50, 53]}}, "undoped_seebeck_coefficient_microvolt_per_K": {"300 K": -6, "600 K": -24, "900 K": -42}, "undoped_seebeck_coefficient_with_scattering_by_density_of_states_microvolt_per_K": {"300 K": -96, "600 K": -92, "900 K": -90}, "undoped_seebeck_coefficient_by_axis_microvolt_per_K": {"a": {"300 K": 42, "600 K": 61, "900 K": 77}, "b": {"300 K": -20, "600 K": -49, "900 K": -72}, "c": {"300 K": 1, "600 K": -9, "900 K": -19}}, "undoped_conductivity_over_relaxation_time_1e18_per_ohm_m_s": {"300 K": 49, "600 K": 54, "900 K": 63}, "undoped_conductivity_over_relaxation_time_by_axis_1e18_per_ohm_m_s": {"a": {"300 K": 20, "600 K": 20, "900 K": 20}, "b": {"300 K": 85, "600 K": 99, "900 K": 120}, "c": {"300 K": 41, "600 K": 44, "900 K": 50}}, "undoped_carriers_of_each_sign_per_cm3": {"300 K": 2.3e+20, "600 K": 2.8e+20, "900 K": 3.5e+20}, "fermi_level_below_the_valence_band_top_eV": {"300 K": [0.06, 0.07, 0.08, 0.18], "600 K": [0.04, 0.04, 0.06, 0.17], "900 K": [0.02, 0.02, 0.04, 0.16]}, "conductivity_mass_in_electron_masses": {"300 K": [0.8, 0.8, 0.84, 1.1], "600 K": [0.93, 0.93, 0.95, 1.1], "900 K": [1.0, 1.0, 1.0, 1.1]}, "seebeck_mass_in_electron_masses": {"300 K": [1.9, 1.9, 1.9, 2.0], "600 K": [1.9, 1.9, 1.9, 1.9], "900 K": [1.9, 1.9, 1.9, 1.8]}, "highest_power_factor_over_relaxation_time_1e10_W_per_m_K2_s": {"300 K": null, "600 K": 0.89, "900 K": null}, "doping_at_that_power_factor_per_cm3": {"300 K": null, "600 K": 1e+21, "900 K": null}, "seebeck_coefficient_at_that_power_factor_microvolt_per_K": {"300 K": null, "600 K": 13, "900 K": null}, "overlap_of_these_bands_eV": 0.33}, "ground_state": {"method": "r²SCAN+rVV10", "program": "dft", "energy_above_hull_meV_per_atom": 36, "magnetic_order": "none"}, "notes_on_the_results": {"notes": ["The bands are r²SCAN's, corrected by a fit to HSE06's own levels at 62 k-points. Near the edges the fit misses a point that is left out of it by about 15 meV, on average.", "The bands have an overlap of 0.33 eV. A narrow gap or an overlap can change much with the method, and these results with it. HSE06 was made self-consistent on a thin k-mesh, which can widen a narrow gap by about 0.05 eV.", "The sums count the calculated bands' states within 1.2 eV of the band edges, with BoltzTraP2's limit on the Fermi function's argument (fd._FD_XMAX) set to 60. For the second set, our script finds the mean squared velocity at each energy in bins of 0.005 meV, on up to eight randomly shifted k-meshes.", "BoltzTraP2 interpolated the bands from 2,632 k-points that symmetry leaves distinct, and misses further points near the edges by about 2 meV. The crystal's lattice planes lie up to 18.2 Å apart, so each k-point near a band edge was put on a line of 16 across the zone, at right angles to those planes. As a check, the sums were repeated with lines of half as many, and with a Fourier series that is smoother from one line to the next, and on a coarser mesh of the interpolated bands, each time with other random shifts. That changes the given tables of Seebeck coefficients and conductivities by 5% or less, with a coefficient's size taken as at least 86 μV/K and at most 500. Any that it changes by over 5%, or doesn't give, is null, as is an axis's coefficient wherever its conductivity is. So is any mass or power factor that rests on one, or itself changes by over 10%, or whose best doping isn't settled.", "If the real crystal has a gap, even HSE06 may leave it too narrow or closed, since the structure was relaxed without one, which can move the bonds that set it.", "The undoped crystal's own electrons and holes change the coefficient by 10 μV/K or more up to 10²¹ per cm³ at 300 K, up to 10²¹ at 600 K and up to 10²¹ at 900 K, and the second set's often at heavier doping and lower temperature too. Those values, of which some even have their sign reversed, hang on the overlap, and on giving electrons and holes the same relaxation time.", "The undoped values hang on the overlap, and the coefficient above all on the assumption that electrons and holes have the same relaxation time.", "The highest power factor is sought among the dopings of 10¹⁷ to 10²¹ per cm³ that give the coefficient the carriers' own sign, and leave the Fermi level within 0.5 eV of the overlap. At 600 K it is still rising at one of those limits. At 600 K its coefficient is under 100 μV/K in size, so the carriers' own conduction of heat would leave a poor thermoelectric.", "The remaining notes are on the crystal's structure and ground state.", "The crystal lies 36 meV per atom above another structure of this formula, one built by analogy with a form of DyAsTe, in space group Pnma too but with its atoms arranged differently."]}, "run_times": {"this_property": ["r²SCAN single point, 2 runs (12 atoms): 8 s (30 k-points) and 18 s (128 k-points) on 4 vCPUs (AMD EPYC).", "r²SCAN single point (12 atoms, 288 k-points): 11 s on 16 vCPUs (AMD EPYC).", "r²SCAN single point with band energies, 2 runs (12 atoms, 160 k-points): 15 s (bands at 170 k-points) and 24 s (bands at 452 k-points) on 16 vCPUs (AMD EPYC).", "r²SCAN single point with band energies, 2 runs (12 atoms, 160 k-points): 16 s (bands at 26 k-points) and 20 s (bands at 17 k-points) on 4 vCPUs (AMD EPYC).", "r²SCAN+SOC single point with band energies, 14 runs (12 atoms, 180 k-points): from 22 s (bands at 8 k-points) to 56 s (bands at 88 k-points) on 16 vCPUs (AMD EPYC), summing to 9.8 min.", "Gaussian-process model of a hybrid's correction to the bands, 5 runs: 2 to 3 s each on 4 vCPUs (Intel Xeon), summing to 11 s.", "HSE06+SOC single point with band energies, 5 runs (12 atoms, 18 k-points, light settings): from 71 s (bands at 9 k-points) to 86 s (bands at 12 k-points) on 32 vCPUs (AMD EPYC), summing to 6.6 min.", "r²SCAN+SOC single point with band energies, 22 runs (12 atoms, 180 k-points): from 42 s to 4.5 min (both of those: bands at 89 k-points) on 16 vCPUs (Intel Xeon), summing to 48 min.", "BoltzTraP2, band interpolation and Boltzmann transport, 4 runs (12 atoms, 12 bands): from 83 s (1,423 irreducible k-points) to 4.1 min (2,632 irreducible k-points) on 4 vCPUs (AMD EPYC), summing to 10 min.", "Together these used 20 vCPU-hours."]}}